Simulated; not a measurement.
{"formula": "CaV2O4", "space_group": "P2_1/c", "property": "barrier to an ion's migration", "of": {"ion": "O", "charge": -2, "mechanism": "vacancy", "path": "the easiest"}, "method": {"name": "r²SCAN+U (U = 1 eV on V) in a supercell, on paths from nudged elastic bands in the learned potential PET-OMat", "program": "The DFT code, with UPET 0.3.1 and ASE 3.30 for the paths", "known_error": "For doubly charged ions in magnets we have compared only two barriers with measurements, and r²SCAN+U was within the measured range for Co in CoO, and 0.4 eV above it for Ni in NiO, where half of that came from a saddle that ended in a higher electronic state."}, "notes": ["The search ran in the learned potential PET-OMat, in a supercell of 112 atoms that repeats every 10.9 Å, with the crystal's lattice held. The vacancy is made by removing O²⁻, against a uniform background charge.", "The remaining notes are on the crystal's structure and ground state.", "In our tests on oxides, the gap in r²SCAN with a U missed measured ones by 0.5 eV on average, and was about as often too wide as too narrow.", "r²SCAN+U can choose the wrong magnetic order, or give one to a crystal that really has none.", "With a U, an order of the d orbitals can distort a crystal far more than it really does."], "values": {"barrier_eV": null}, "structure": {"cell": {"a": 3.022, "b": 10.664, "c": 9.205, "beta": 90.95}, "sites": [["Ca", "4e", 0.2388, 0.154, 0.2455], ["V", "4e", 0.2512, 0.1124, 0.5673], ["V", "4e", 0.2543, 0.6042, 0.5803], ["O", "4e", 0.223, 0.2185, 0.9788], ["O", "4e", 0.2495, 0.5722, 0.0807], ["O", "4e", 0.2604, 0.5254, 0.3821], ["O", "4e", 0.2699, 0.6632, 0.7897]], "relaxed_in": "r²SCAN+U (U = 1 eV on V)", "starting_structure": "a measured one from the Crystallography Open Database"}, "ground_state": {"method": "r²SCAN+U", "program": "dft", "energy_above_hull_meV_per_atom": 0, "magnetic_order": "antiferromagnetic"}, "notes_on_the_results": {"notes": ["No barrier is given, since with the charge of O as a simple ion, the vacancy's supercell has no gap left, so either that isn't its charge or the supercell is too small.", "As the potential relaxes it in this supercell, without DFT, the vacancy is lowest at O2. It is 0.18 eV higher at O3, 0.22 eV higher at O1 and 0.64 eV higher at O4. In r²SCAN+U, O2 is the lowest, and O1 is 0.16 eV higher, O3 is 0.33 eV higher and O4 is 0.88 eV higher.", "Energies are counted from the vacancy's lowest form, and the potential's values, in the same supercell, are in brackets. Those values and all of the potential's other figures below come from structures that the potential relaxed and DFT didn't. The vacancy's hops calculated in r²SCAN+U are one from O2 to O2, of 2.64 Å, with its saddle at 0.61 eV (1.24); one from O2 to O2, of 2.60 Å, at 0.73 eV (1.31); one from O2 to O1, of 2.70 Å, at 0.83 eV (1.24); one from O2 to O1, of 2.80 Å, at 0.96 eV (1.27).", "The potential's own energies, on structures that it relaxed and DFT didn't, give 1.27 eV in this supercell. Taken as they stand, DFT's give a path along a at 0.73 eV. That figure fails a check, so it may be far off, and doesn't count as a value.", "In the supercell the potential has 1.31 eV for the saddle that limits its own easiest path, and on the same structures, with no atom moved, a second potential, MACE-MPA-0, has 1.28 eV.", "The remaining notes are on the crystal's structure and ground state.", "The crystal's relaxation began in space group Pnma with 28 atoms in the primitive cell, and didn't keep that symmetry."]}, "run_times": {"this_property": ["The learned potential PET-OMat, relaxations and nudged elastic bands for a vacancy's hops, then single points of the smaller cell in MACE-MPA-0 (111 atoms, at least 20 paths, minima and saddles relaxed again with 223 atoms): 13 min on 16 vCPUs (AMD EPYC).", "The learned potential PET-OMat, finite-difference Hessian to precondition DFT's steps, 8 runs (111 atoms): 84 s to 2.0 min each on 4 vCPUs, summing to 13 min.", "r²SCAN+U single point, 29 runs (111 atoms, 1 k-point, spin-polarised, charged cell): 46 s to 4.2 min each on 16 vCPUs, summing to 35 min.", "r²SCAN+U single point, 11 runs (111 atoms, 1 k-point, spin-polarised, charged cell): 36 to 62 s each on 16 vCPUs, summing to 8.9 min.", "Together these used 16 vCPU-hours."]}}